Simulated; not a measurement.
{"formula": "Ni3Cu2", "space_group": "R-3m", "property": "magnetic moments under pressure", "method": {"name": "r²SCAN, from cells of slightly less and more volume with the shape and atoms relaxed, at 0 K", "program": "dft", "known_error": "In our tests of r²SCAN on three strongly magnetic metals, the net moment's fall with pressure was within 12% of the measured one in two of them, but three times too small in YFe₂, and in 29 crystals whose d ln m/d ln V was 1 or more, another meta-GGA found no magnetic order in half, and typically differed by a factor of two in the rest."}, "notes": ["The remaining notes are on the crystal's structure and ground state.", "r²SCAN can give a metal moments that are too large, or that the real one lacks, and can choose the wrong order."], "caution": "The crystal's structure or ground state is in some doubt; see the notes after the results.", "values": {"log_moment_slope_with_log_volume": 1.14, "hydrostatic_bulk_modulus_GPa": 192}, "structure": {"cell": {"a": 2.483, "c": 30.483}, "sites": [["Ni", "3a", 0, 0, 0], ["Ni", "6c", 0, 0, 0.3984], ["Cu", "6c", 0, 0, 0.2009]], "relaxed_in": "r²SCAN", "starting_structure": "a calculated one from the Alexandria database"}, "ground_state": {"method": "r²SCAN", "program": "dft", "energy_above_hull_meV_per_atom": 20, "magnetic_order": "antiferromagnetic", "kind_of_order_is_decided_in_this_method": false}, "notes_on_the_results": {"notes": ["With 2% less and more volume (steps of 0.02 in ln V), and the shape and atoms relaxed, in the same magnetic order, the pressure changes by +4.04 and −3.65 GPa, which is a bulk modulus of 192 GPa. Each 1% of volume changes a by 0.33% and c by 0.34%.", "The integral of the spin density's size, which is 0.49 μB per atom, changes by −2.29% when squeezed and by +2.27% when stretched, so d ln m/d ln V is 1.14.", "The remaining notes are on the crystal's structure and ground state.", "The magnetic order is undecided, since the lowest states are too close to rank with confidence."]}, "run_times": {"this_property": ["r²SCAN relaxation in a fixed cell, 5 runs (10 atoms, 800 k-points, spin-polarised): from 16 s (1 step) to 28 s (4 steps) on 16 vCPUs (AMD EPYC), summing to 98 s."]}}